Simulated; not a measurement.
{"material": "amorphous BGaO₃ on GaN", "family": "amorphous insulators on GaN and silicon carbide", "design": {"channel": "GaN", "host": "B", "guest": "Ga", "share": 0.5, "nitrogen": 0}, "what": "one periodic stack of amorphous BGaO₃ and GaN(0001), with two interfaces", "formula": "Ga147B27H18N120O90", "method": "Quenched from the melt with the learned potential PET-MAD, and partly relaxed in r²SCAN with the channel's inner planes held. The barriers use this stack's line-up, HSE06 edges for the channel, and dielectric-dependent PBE0 edges for the vibrating glass. The channel is two mirrored halves, whose backs are capped with hydrogen and face each other across a gap.", "check_against_measurements": {"summary": "Barriers for holes were compared with 18 photoemission values from three groups, mostly of simple oxides on GaN. A change of insulator within one group's values was 0.63 eV off, against 1.03 eV for predicting no change, but among the metal oxides alone it was hardly better than predicting no change. Barriers for electrons failed the same check (1.6 eV off, no better than no change), and oxynitrides, the interface's own dipole and the other properties are unchecked.", "properties": {"barrier for holes": {"bar": "missed, with an error in a change of 0.63 eV, where 0.5 was allowed and predicting no change gives 1.03", "least_change_taken_as_resolved": "0.65 eV"}}, "failed": {"barrier for electrons": "an error in a change of 1.63 eV, against a bar of 0.50 and 1.60 for predicting no change"}}, "known_limit": "Against 12 measured cases on GaN and SiC, ten of this method's conduction edges were within about 0.8 eV, as often high as low. MgO's was about 3 eV too low, and that of an oxide of Al and Ti 1.5 eV too high. So a change in the barrier for electrons between insulators was no better than predicting none.", "caveats": ["By our own rule, a cell is partly crystallised if its cations' strongest Bragg peak is over half a perfect crystal's. Glassy ones have 0.15 to 0.4 of it, and some lie between.", "The hybrid's gaps of these glasses can miss those of real films by about 2 eV either way. Silica's is 9.9 eV against a measured 8.9 (Afanas'ev and Stesmans, 2000), and MgO's barriers on GaN are 2.3 eV for holes and 0.1 for electrons, against a measured 1.2 and 2.8 (Supardan and colleagues, 2019)."], "against_photoemission": "This very pair wasn't compared. In the check's Ga₂O₃ on GaN, the insulator's conduction edge over the channel's valence edge is 0.38 eV below one group's measured value, and the barrier for holes is within 0.1 eV of one group's measured value. This design may miss by another amount.", "quench_ps": 14.1, "partly_crystallised": false, "strongest_bragg_peak_of_the_cations": 0.17, "barriers_ev": {"electrons": 2.105, "holes": 1.682}, "r2scan_gap_at_one_k_point_ev": 1.92, "largest_force_left_ev_angstrom": 0.039, "structure_from_learned_potential": {"lattice_angstrom": [[9.567, 5.524, 0.0], [-9.567, 5.524, 0.0], [0.0, 0.0, 47.858]], "sites_fractional": [["Ga", 0.9998, 0.4957, 0.5877], ["Ga", 0.1607, 0.8292, 0.5854], ["Ga", 0.9952, 0.9923, 0.5834], ["Ga", 0.1658, 0.3292, 0.5817], ["Ga", 0.3357, 0.6674, 0.586], ["Ga", 0.3268, 0.1652, 0.582], ["Ga", 0.4979, 0.4971, 0.5856], ["Ga", 0.6601, 0.8315, 0.5869], ["Ga", 0.4943, 0.0002, 0.5871], ["Ga", 0.6601, 0.3311, 0.5867], ["Ga", 0.8312, 0.6656, 0.5877], ["Ga", 0.8317, 0.1627, 0.5865], ["N", 0.1662, 0.6635, 0.5736], ["N", 0.3276, 0.9975, 0.5724], ["N", 0.1599, 0.16, 0.5704], ["N", 0.3329, 0.4984, 0.5723], ["N", 0.4989, 0.8377, 0.5727], ["N", 0.4971, 0.3307, 0.5715], ["N", 0.6639, 0.6672, 0.5737], ["N", 0.8268, 0.9952, 0.5729], ["N", 0.6657, 0.1671, 0.5743], ["N", 0.8305, 0.4962, 0.5746], ["N", 0.9945, 0.8257, 0.5715], ["N", 0.9967, 0.3281, 0.5723], ["Ga", 0.1666, 0.6659, 0.5325], ["Ga", 0.3327, 0.9988, 0.5317], ["Ga", 0.1656, 0.1654, 0.5303], ["Ga", 0.3343, 0.5008, 0.5315], ["Ga", 0.5003, 0.8343, 0.5321], ["Ga", 0.5006, 0.3337, 0.5312], ["Ga", 0.6672, 0.6675, 0.5326], ["Ga", 0.8317, 0.9993, 0.532], ["Ga", 0.6665, 0.1669, 0.5327], ["Ga", 0.8332, 0.4998, 0.533], ["Ga", 0.9991, 0.8315, 0.5315], ["Ga", 0.9986, 0.3328, 0.5317], ["N", 0.0, 0.5, 0.5186], ["N", 0.1667, 0.8333, 0.5186], ["N", 0.0, 0.0, 0.5186], ["N", 0.1667, 0.3333, 0.5186], ["N", 0.3333, 0.6667, 0.5186], ["N", 0.3333, 0.1667, 0.5186], ["N", 0.5, 0.5, 0.5186], ["N", 0.6667, 0.8333, 0.5186], ["N", 0.5, 0.0, 0.5186], ["N", 0.6667, 0.3333, 0.5186], ["N", 0.8333, 0.6667, 0.5186], ["N", 0.8333, 0.1667, 0.5186], ["Ga", 0.0, 0.5, 0.4777], ["Ga", 0.1667, 0.8333, 0.4777], ["Ga", 0.0, 0.0, 0.4777], ["Ga", 0.1667, 0.3333, 0.4777], ["Ga", 0.3333, 0.6667, 0.4777], ["Ga", 0.3333, 0.1667, 0.4777], ["Ga", 0.5, 0.5, 0.4777], ["Ga", 0.6667, 0.8333, 0.4777], ["Ga", 0.5, 0.0, 0.4777], ["Ga", 0.6667, 0.3333, 0.4777], ["Ga", 0.8333, 0.6667, 0.4777], ["Ga", 0.8333, 0.1667, 0.4777], ["N", 0.1667, 0.6667, 0.4644], ["N", 0.3333, 1.0, 0.4644], ["N", 0.1667, 0.1667, 0.4644], ["N", 0.3333, 0.5, 0.4644], ["N", 0.5, 0.8333, 0.4644], ["N", 0.5, 0.3333, 0.4644], ["N", 0.6667, 0.6667, 0.4644], ["N", 0.8333, 1.0, 0.4644], ["N", 0.6667, 0.1667, 0.4644], ["N", 0.8333, 0.5, 0.4644], ["N", 0.0, 0.8333, 0.4644], ["N", 1.0, 0.3333, 0.4644], ["Ga", 0.1667, 0.6667, 0.4235], ["Ga", 0.3333, 1.0, 0.4235], ["Ga", 0.1667, 0.1667, 0.4235], ["Ga", 0.3333, 0.5, 0.4235], ["Ga", 0.5, 0.8333, 0.4235], ["Ga", 0.5, 0.3333, 0.4235], ["Ga", 0.6667, 0.6667, 0.4235], ["Ga", 0.8333, 1.0, 0.4235], ["Ga", 0.6667, 0.1667, 0.4235], ["Ga", 0.8333, 0.5, 0.4235], ["Ga", 0.0, 0.8333, 0.4235], ["Ga", 1.0, 0.3333, 0.4235], ["N", 0.0, 0.5, 0.4101], ["N", 0.1667, 0.8333, 0.4101], ["N", 0.0, 0.0, 0.4101], ["N", 0.1667, 0.3333, 0.4101], ["N", 0.3333, 0.6667, 0.4101], ["N", 0.3333, 0.1667, 0.4101], ["N", 0.5, 0.5, 0.4101], ["N", 0.6667, 0.8333, 0.4101], ["N", 0.5, 0.0, 0.4101], ["N", 0.6667, 0.3333, 0.4101], ["N", 0.8333, 0.6667, 0.4101], ["N", 0.8333, 0.1667, 0.4101], ["Ga", 0.0, 0.5, 0.3692], ["Ga", 0.1667, 0.8333, 0.3692], ["Ga", 0.0, 0.0, 0.3692], ["Ga", 0.1667, 0.3333, 0.3692], ["Ga", 0.3333, 0.6667, 0.3692], ["Ga", 0.3333, 0.1667, 0.3692], ["Ga", 0.5, 0.5, 0.3692], ["Ga", 0.6667, 0.8333, 0.3692], ["Ga", 0.5, 0.0, 0.3692], ["Ga", 0.6667, 0.3333, 0.3692], ["Ga", 0.8333, 0.6667, 0.3692], ["Ga", 0.8333, 0.1667, 0.3692], ["N", 0.1667, 0.6667, 0.3558], ["N", 0.3333, 1.0, 0.3558], ["N", 0.1667, 0.1667, 0.3558], ["N", 0.3333, 0.5, 0.3558], ["N", 0.5, 0.8333, 0.3558], ["N", 0.5, 0.3333, 0.3558], ["N", 0.6667, 0.6667, 0.3558], ["N", 0.8333, 1.0, 0.3558], ["N", 0.6667, 0.1667, 0.3558], ["N", 0.8333, 0.5, 0.3558], ["N", 0.0, 0.8333, 0.3558], ["N", 1.0, 0.3333, 0.3558], ["H", 0.3333, 1.0, 0.3345], ["H", 0.1667, 0.1667, 0.3345], ["H", 0.3333, 0.5, 0.3345], ["H", 0.5, 0.8333, 0.3345], ["H", 0.6667, 0.6667, 0.3345], ["H", 0.6667, 0.1667, 0.3345], ["H", 0.8333, 0.5, 0.3345], ["H", 0.0, 0.8333, 0.3345], ["H", 1.0, 0.3333, 0.3345], ["Ga", 0.0015, 0.5011, 0.0005], ["Ga", 0.169, 0.8319, 0.0016], ["Ga", 0.0013, 0.9998, 0.0009], ["Ga", 0.1654, 0.3256, 0.0011], ["Ga", 0.3341, 0.6632, 0.999], ["Ga", 0.3343, 0.1632, 0.0016], ["Ga", 0.4964, 0.4907, 0.9989], ["Ga", 0.6657, 0.8287, 0.9998], ["Ga", 0.5011, 0.9978, 0.9998], ["Ga", 0.6634, 0.3302, 0.9991], ["Ga", 0.8338, 0.6668, 0.9992], ["Ga", 0.8316, 0.168, 0.9975], ["N", 0.1689, 0.6644, 0.0139], ["N", 0.3349, 0.9978, 0.014], ["N", 0.1693, 0.164, 0.0145], ["N", 0.3318, 0.4953, 0.0129], ["N", 0.4989, 0.8295, 0.013], ["N", 0.4993, 0.3289, 0.0152], ["N", 0.6646, 0.66, 0.0126], ["N", 0.8315, 0.0007, 0.0122], ["N", 0.6671, 0.1656, 0.0128], ["N", 0.8326, 0.4984, 0.0123], ["N", 0.0, 0.8322, 0.0136], ["N", 0.9985, 0.3315, 0.0127], ["Ga", 0.1675, 0.6662, 0.0544], ["Ga", 0.3341, 0.0001, 0.0545], ["Ga", 0.1676, 0.1666, 0.0548], ["Ga", 0.3337, 0.4996, 0.0538], ["Ga", 0.4995, 0.8326, 0.0538], ["Ga", 0.5003, 0.3331, 0.0547], ["Ga", 0.6662, 0.6651, 0.0537], ["Ga", 0.8327, 0.0006, 0.0535], ["Ga", 0.667, 0.1669, 0.0536], ["Ga", 0.8327, 0.4996, 0.0536], ["Ga", 0.9998, 0.833, 0.0542], ["Ga", 0.9992, 0.3327, 0.0538], ["N", 0.0, 0.5, 0.0676], ["N", 0.1667, 0.8333, 0.0676], ["N", 0.0, 0.0, 0.0676], ["N", 0.1667, 0.3333, 0.0676], ["N", 0.3333, 0.6667, 0.0676], ["N", 0.3333, 0.1667, 0.0676], ["N", 0.5, 0.5, 0.0676], ["N", 0.6667, 0.8333, 0.0676], ["N", 0.5, 0.0, 0.0676], ["N", 0.6667, 0.3333, 0.0676], ["N", 0.8333, 0.6667, 0.0676], ["N", 0.8333, 0.1667, 0.0676], ["Ga", 0.0, 0.5, 0.1085], ["Ga", 0.1667, 0.8333, 0.1085], ["Ga", 0.0, 0.0, 0.1085], ["Ga", 0.1667, 0.3333, 0.1085], ["Ga", 0.3333, 0.6667, 0.1085], ["Ga", 0.3333, 0.1667, 0.1085], ["Ga", 0.5, 0.5, 0.1085], ["Ga", 0.6667, 0.8333, 0.1085], ["Ga", 0.5, 0.0, 0.1085], ["Ga", 0.6667, 0.3333, 0.1085], ["Ga", 0.8333, 0.6667, 0.1085], ["Ga", 0.8333, 0.1667, 0.1085], ["N", 0.1667, 0.6667, 0.1219], ["N", 0.3333, 1.0, 0.1219], ["N", 0.1667, 0.1667, 0.1219], ["N", 0.3333, 0.5, 0.1219], ["N", 0.5, 0.8333, 0.1219], ["N", 0.5, 0.3333, 0.1219], ["N", 0.6667, 0.6667, 0.1219], ["N", 0.8333, 1.0, 0.1219], ["N", 0.6667, 0.1667, 0.1219], ["N", 0.8333, 0.5, 0.1219], ["N", 0.0, 0.8333, 0.1219], ["N", 1.0, 0.3333, 0.1219], ["Ga", 0.1667, 0.6667, 0.1628], ["Ga", 0.3333, 1.0, 0.1628], ["Ga", 0.1667, 0.1667, 0.1628], ["Ga", 0.3333, 0.5, 0.1628], ["Ga", 0.5, 0.8333, 0.1628], ["Ga", 0.5, 0.3333, 0.1628], ["Ga", 0.6667, 0.6667, 0.1628], ["Ga", 0.8333, 1.0, 0.1628], ["Ga", 0.6667, 0.1667, 0.1628], ["Ga", 0.8333, 0.5, 0.1628], ["Ga", 0.0, 0.8333, 0.1628], ["Ga", 1.0, 0.3333, 0.1628], ["N", 0.0, 0.5, 0.1762], ["N", 0.1667, 0.8333, 0.1762], ["N", 0.0, 0.0, 0.1762], ["N", 0.1667, 0.3333, 0.1762], ["N", 0.3333, 0.6667, 0.1762], ["N", 0.3333, 0.1667, 0.1762], ["N", 0.5, 0.5, 0.1762], ["N", 0.6667, 0.8333, 0.1762], ["N", 0.5, 0.0, 0.1762], ["N", 0.6667, 0.3333, 0.1762], ["N", 0.8333, 0.6667, 0.1762], ["N", 0.8333, 0.1667, 0.1762], ["Ga", 0.0, 0.5, 0.2171], ["Ga", 0.1667, 0.8333, 0.2171], ["Ga", 0.0, 0.0, 0.2171], ["Ga", 0.1667, 0.3333, 0.2171], ["Ga", 0.3333, 0.6667, 0.2171], ["Ga", 0.3333, 0.1667, 0.2171], ["Ga", 0.5, 0.5, 0.2171], ["Ga", 0.6667, 0.8333, 0.2171], ["Ga", 0.5, 0.0, 0.2171], ["Ga", 0.6667, 0.3333, 0.2171], ["Ga", 0.8333, 0.6667, 0.2171], ["Ga", 0.8333, 0.1667, 0.2171], ["N", 0.1667, 0.6667, 0.2305], ["N", 0.3333, 1.0, 0.2305], ["N", 0.1667, 0.1667, 0.2305], ["N", 0.3333, 0.5, 0.2305], ["N", 0.5, 0.8333, 0.2305], ["N", 0.5, 0.3333, 0.2305], ["N", 0.6667, 0.6667, 0.2305], ["N", 0.8333, 1.0, 0.2305], ["N", 0.6667, 0.1667, 0.2305], ["N", 0.8333, 0.5, 0.2305], ["N", 0.0, 0.8333, 0.2305], ["N", 1.0, 0.3333, 0.2305], ["H", 0.3333, 1.0, 0.2518], ["H", 0.1667, 0.1667, 0.2518], ["H", 0.3333, 0.5, 0.2518], ["H", 0.5, 0.8333, 0.2518], ["H", 0.6667, 0.6667, 0.2518], ["H", 0.6667, 0.1667, 0.2518], ["H", 0.8333, 0.5, 0.2518], ["H", 0.0, 0.8333, 0.2518], ["H", 1.0, 0.3333, 0.2518], ["O", 0.4285, 0.007, 0.7515], ["O", 0.7215, 0.1691, 0.9122], ["O", 0.1136, 0.9596, 0.6587], ["B", 0.156, 0.8646, 0.6486], ["B", 0.9954, 0.9669, 0.648], ["O", 0.8613, 0.1627, 0.873], ["Ga", 0.0221, 0.9274, 0.8388], ["O", 0.0636, 0.3091, 0.6738], ["O", 0.0808, 0.9079, 0.7166], ["Ga", 0.7868, 0.9533, 0.8055], ["O", 0.1452, 0.6821, 0.7507], ["O", 0.0155, 0.4704, 0.6245], ["O", 0.8304, 0.6016, 0.7303], ["O", 0.8797, 0.7235, 0.6723], ["O", 0.3087, 0.4281, 0.8374], ["O", 0.9592, 0.0273, 0.7863], ["O", 0.1723, 0.9454, 0.9194], ["B", 0.5737, 0.9276, 0.692], ["B", 0.1758, 0.0018, 0.8945], ["Ga", 0.3237, 0.7927, 0.8963], ["Ga", 0.5264, 0.002, 0.7815], ["Ga", 0.7778, 0.3683, 0.7722], ["O", 0.1396, 0.1899, 0.7528], ["O", 0.9352, 0.6169, 0.8533], ["O", 0.1336, 0.1158, 0.8318], ["O", 0.4238, 0.6775, 0.831], ["B", 0.5966, 0.4448, 0.6367], ["O", 0.913, 0.6645, 0.9156], ["Ga", 0.6777, 0.7924, 0.7489], ["B", 0.0632, 0.1456, 0.9489], ["Ga", 0.0256, 0.29, 0.7557], ["Ga", 0.5681, 0.9648, 0.9304], ["O", 0.6455, 0.7979, 0.9627], ["Ga", 0.2045, 0.0514, 0.6951], ["O", 0.9662, 0.4362, 0.759], ["Ga", 0.3272, 0.9953, 0.9424], ["Ga", 0.1123, 0.4321, 0.9443], ["O", 0.4783, 0.0182, 0.6246], ["O", 0.6193, 0.6077, 0.7417], ["Ga", 0.7726, 0.0002, 0.6499], ["Ga", 0.0154, 0.9712, 0.752], ["O", 0.8783, 0.6879, 0.9613], ["O", 0.425, 0.9718, 0.9107], ["Ga", 0.1686, 0.7884, 0.7835], ["Ga", 0.052, 0.6845, 0.943], ["B", 0.2852, 0.4933, 0.724], ["O", 0.0711, 0.9032, 0.8751], ["Ga", 0.4537, 0.1502, 0.6401], ["O", 0.6737, 0.0283, 0.6765], ["O", 0.1914, 0.8316, 0.9635], ["O", 0.9577, 0.3222, 0.9209], ["O", 0.252, 0.5053, 0.9185], ["B", 0.4869, 0.3107, 0.9603], ["O", 0.513, 0.4825, 0.6235], ["O", 0.5846, 0.8177, 0.705], ["B", 0.4325, 0.5612, 0.8328], ["Ga", 0.0131, 0.2254, 0.8951], ["O", 0.8221, 0.6558, 0.6251], ["O", 0.6556, 0.9548, 0.755], ["O", 0.3113, 0.6134, 0.9616], ["Ga", 0.0155, 0.3235, 0.6385], ["Ga", 0.2939, 0.7308, 0.8284], ["O", 0.6678, 0.4361, 0.7617], ["O", 0.15, 0.9422, 0.7703], ["O", 0.3647, 0.6105, 0.7092], ["O", 0.2744, 0.129, 0.8866], ["O", 0.8517, 0.8706, 0.7326], ["O", 0.1297, 0.1792, 0.704], ["O", 0.7063, 0.931, 0.9212], ["B", 0.9418, 0.6684, 0.8274], ["B", 0.2435, 0.2478, 0.6342], ["O", 0.4298, 0.7427, 0.9191], ["O", 0.9798, 0.9726, 0.6206], ["O", 0.1416, 0.683, 0.9095], ["O", 0.1613, 0.4725, 0.7374], ["O", 0.8322, 0.8613, 0.8338], ["B", 0.1901, 0.4, 0.853], ["O", 0.0194, 0.0279, 0.9636], ["O", 0.0225, 0.5185, 0.9614], ["B", 0.8421, 0.7033, 0.934], ["O", 0.4394, 0.9037, 0.6922], ["O", 0.8535, 0.1582, 0.6259], ["O", 0.6032, 0.3233, 0.627], ["O", 0.4854, 0.9913, 0.9616], ["O", 0.2415, 0.2463, 0.6626], ["O", 0.6859, 0.7809, 0.7879], ["O", 0.6168, 0.3261, 0.9619], ["B", 0.2335, 0.2426, 0.7285], ["O", 0.7632, 0.7555, 0.9252], ["O", 0.0573, 0.1386, 0.9209], ["Ga", 0.3302, 0.0874, 0.7588], ["B", 0.4767, 0.6952, 0.6932], ["Ga", 0.6872, 0.1912, 0.8275], ["B", 0.7498, 0.1717, 0.8826], ["B", 0.7067, 0.8302, 0.9372], ["O", 0.3137, 0.3889, 0.7252], ["O", 0.133, 0.62, 0.8057], ["O", 0.254, 0.7795, 0.8617], ["O", 0.5378, 0.1733, 0.8044], ["O", 0.5498, 0.5543, 0.8305], ["O", 0.4862, 0.6787, 0.6654], ["O", 0.4584, 0.4167, 0.9631], ["O", 0.1684, 0.2985, 0.6206], ["Ga", 0.9, 0.7586, 0.7095], ["B", 0.8278, 0.2261, 0.9324], ["O", 0.7036, 0.1813, 0.7618], ["O", 0.0864, 0.3184, 0.7928], ["O", 0.3131, 0.1712, 0.7261], ["O", 0.3508, 0.8659, 0.7999], ["O", 0.9167, 0.9902, 0.6663], ["Ga", 0.2846, 0.2286, 0.8565], ["B", 0.3404, 0.6223, 0.9332], ["O", 0.3399, 0.1981, 0.7903], ["O", 0.4353, 0.2546, 0.8371], ["O", 0.8776, 0.1467, 0.7389], ["O", 0.3658, 0.1698, 0.9612], ["O", 0.8066, 0.1835, 0.9591], ["B", 0.7941, 0.6322, 0.653], ["B", 0.3551, 0.9369, 0.6783], ["Ga", 0.7132, 0.6768, 0.8154], ["O", 0.6714, 0.5089, 0.66], ["O", 0.1723, 0.3044, 0.8732], ["B", 0.7501, 0.0973, 0.7508], ["O", 0.3894, 0.6714, 0.622], ["O", 0.3142, 0.1865, 0.6219], ["O", 0.8307, 0.6091, 0.8094], ["O", 0.1154, 0.281, 0.9627], ["B", 0.4373, 0.2108, 0.8114], ["O", 0.2322, 0.8352, 0.6677], ["B", 0.7063, 0.5512, 0.7445], ["Ga", 0.1436, 0.1802, 0.7956], ["Ga", 0.0385, 0.717, 0.8829], ["O", 0.1368, 0.8197, 0.6228], ["B", 0.14, 0.2507, 0.6798], ["O", 0.6608, 0.1803, 0.8646], ["B", 0.0916, 0.5469, 0.7491], ["Ga", 0.0291, 0.4322, 0.8132], ["O", 0.6725, 0.0299, 0.8102], ["O", 0.6372, 0.8355, 0.628], ["B", 0.5015, 0.7274, 0.6385], ["O", 0.8352, 0.3446, 0.8088], ["O", 0.0564, 0.8007, 0.8192], ["O", 0.3803, 0.0771, 0.6759], ["O", 0.0969, 0.4399, 0.8483]]}, "structure_after_r2scan": {"lattice_angstrom": [[9.567, 5.524, 0.0], [-9.567, 5.524, 0.0], [0.0, 0.0, 47.858]], "sites_fractional": [["Ga", 0.0023, 0.5, 0.5877], ["Ga", 0.164, 0.8328, 0.5861], ["Ga", 0.9972, 0.9945, 0.5842], ["Ga", 0.1682, 0.3324, 0.5821], ["Ga", 0.3387, 0.6709, 0.5868], ["Ga", 0.3294, 0.1686, 0.5828], ["Ga", 0.5011, 0.501, 0.5862], ["Ga", 0.663, 0.8355, 0.5875], ["Ga", 0.4971, 0.0048, 0.5876], ["Ga", 0.6641, 0.3359, 0.5871], ["Ga", 0.8344, 0.6692, 0.588], ["Ga", 0.8351, 0.1668, 0.5866], ["N", 0.1697, 0.6675, 0.5738], ["N", 0.3301, 0.0012, 0.5727], ["N", 0.1619, 0.1625, 0.5709], ["N", 0.3357, 0.5018, 0.5726], ["N", 0.5017, 0.8415, 0.5731], ["N", 0.4997, 0.334, 0.5719], ["N", 0.667, 0.671, 0.574], ["N", 0.8298, 0.9986, 0.5732], ["N", 0.6688, 0.1711, 0.5745], ["N", 0.8331, 0.4999, 0.5744], ["N", 0.9978, 0.8289, 0.5718], ["N", 0.9998, 0.3318, 0.5723], ["Ga", 0.1672, 0.6666, 0.5327], ["Ga", 0.3329, 0.9993, 0.5319], ["Ga", 0.1657, 0.1655, 0.5307], ["Ga", 0.3347, 0.5013, 0.5318], ["Ga", 0.5007, 0.8349, 0.5324], ["Ga", 0.5009, 0.3341, 0.5315], ["Ga", 0.6676, 0.6681, 0.5327], ["Ga", 0.832, 0.9995, 0.5322], ["Ga", 0.6669, 0.1674, 0.5328], ["Ga", 0.8334, 0.5002, 0.533], ["Ga", 0.9995, 0.8318, 0.5317], ["Ga", 0.999, 0.3332, 0.5318], ["N", 0.0, 0.5, 0.5186], ["N", 0.1667, 0.8333, 0.5186], ["N", 0.0, 0.0, 0.5186], ["N", 0.1667, 0.3333, 0.5186], ["N", 0.3333, 0.6667, 0.5186], ["N", 0.3333, 0.1667, 0.5186], ["N", 0.5, 0.5, 0.5186], ["N", 0.6667, 0.8333, 0.5186], ["N", 0.5, 0.0, 0.5186], ["N", 0.6667, 0.3333, 0.5186], ["N", 0.8333, 0.6667, 0.5186], ["N", 0.8333, 0.1667, 0.5186], ["Ga", 0.0, 0.5, 0.4777], ["Ga", 0.1667, 0.8333, 0.4777], ["Ga", 0.0, 0.0, 0.4777], ["Ga", 0.1667, 0.3333, 0.4777], ["Ga", 0.3333, 0.6667, 0.4777], ["Ga", 0.3333, 0.1667, 0.4777], ["Ga", 0.5, 0.5, 0.4777], ["Ga", 0.6667, 0.8333, 0.4777], ["Ga", 0.5, 0.0, 0.4777], ["Ga", 0.6667, 0.3333, 0.4777], ["Ga", 0.8333, 0.6667, 0.4777], ["Ga", 0.8333, 0.1667, 0.4777], ["N", 0.1667, 0.6667, 0.4644], ["N", 0.3333, 1.0, 0.4644], ["N", 0.1667, 0.1667, 0.4644], ["N", 0.3333, 0.5, 0.4644], ["N", 0.5, 0.8333, 0.4644], ["N", 0.5, 0.3333, 0.4644], ["N", 0.6667, 0.6667, 0.4644], ["N", 0.8333, 1.0, 0.4644], ["N", 0.6667, 0.1667, 0.4644], ["N", 0.8333, 0.5, 0.4644], ["N", 0.0, 0.8333, 0.4644], ["N", 1.0, 0.3333, 0.4644], ["Ga", 0.1667, 0.6667, 0.4235], ["Ga", 0.3333, 1.0, 0.4235], ["Ga", 0.1667, 0.1667, 0.4235], ["Ga", 0.3333, 0.5, 0.4235], ["Ga", 0.5, 0.8333, 0.4235], ["Ga", 0.5, 0.3333, 0.4235], ["Ga", 0.6667, 0.6667, 0.4235], ["Ga", 0.8333, 1.0, 0.4235], ["Ga", 0.6667, 0.1667, 0.4235], ["Ga", 0.8333, 0.5, 0.4235], ["Ga", 0.0, 0.8333, 0.4235], ["Ga", 1.0, 0.3333, 0.4235], ["N", 0.0, 0.5, 0.4101], ["N", 0.1667, 0.8333, 0.4101], ["N", 0.0, 0.0, 0.4101], ["N", 0.1667, 0.3333, 0.4101], ["N", 0.3333, 0.6667, 0.4101], ["N", 0.3333, 0.1667, 0.4101], ["N", 0.5, 0.5, 0.4101], ["N", 0.6667, 0.8333, 0.4101], ["N", 0.5, 0.0, 0.4101], ["N", 0.6667, 0.3333, 0.4101], ["N", 0.8333, 0.6667, 0.4101], ["N", 0.8333, 0.1667, 0.4101], ["Ga", 0.0, 0.5, 0.3692], ["Ga", 0.1667, 0.8333, 0.3692], ["Ga", 0.0, 0.0, 0.3692], ["Ga", 0.1667, 0.3333, 0.3692], ["Ga", 0.3333, 0.6667, 0.3692], ["Ga", 0.3333, 0.1667, 0.3692], ["Ga", 0.5, 0.5, 0.3692], ["Ga", 0.6667, 0.8333, 0.3692], ["Ga", 0.5, 0.0, 0.3692], ["Ga", 0.6667, 0.3333, 0.3692], ["Ga", 0.8333, 0.6667, 0.3692], ["Ga", 0.8333, 0.1667, 0.3692], ["N", 0.1667, 0.6667, 0.3558], ["N", 0.3333, 1.0, 0.3558], ["N", 0.1667, 0.1667, 0.3558], ["N", 0.3333, 0.5, 0.3558], ["N", 0.5, 0.8333, 0.3558], ["N", 0.5, 0.3333, 0.3558], ["N", 0.6667, 0.6667, 0.3558], ["N", 0.8333, 1.0, 0.3558], ["N", 0.6667, 0.1667, 0.3558], ["N", 0.8333, 0.5, 0.3558], ["N", 0.0, 0.8333, 0.3558], ["N", 1.0, 0.3333, 0.3558], ["H", 0.3333, 1.0, 0.3345], ["H", 0.1667, 0.1667, 0.3345], ["H", 0.3333, 0.5, 0.3345], ["H", 0.5, 0.8333, 0.3345], ["H", 0.6667, 0.6667, 0.3345], ["H", 0.6667, 0.1667, 0.3345], ["H", 0.8333, 0.5, 0.3345], ["H", 0.0, 0.8333, 0.3345], ["H", 1.0, 0.3333, 0.3345], ["Ga", 0.0034, 0.5038, 0.0001], ["Ga", 0.1701, 0.8346, 0.0013], ["Ga", 0.0022, 0.0024, 0.0009], ["Ga", 0.1665, 0.3277, 0.001], ["Ga", 0.3356, 0.6658, 0.9993], ["Ga", 0.3359, 0.1659, 0.0017], ["Ga", 0.4975, 0.4936, 0.9993], ["Ga", 0.6671, 0.8315, 0.0], ["Ga", 0.5018, 0.9999, 0.0003], ["Ga", 0.6648, 0.3325, 0.9993], ["Ga", 0.8347, 0.6691, 0.9991], ["Ga", 0.8322, 0.1707, 0.9978], ["N", 0.1702, 0.6673, 0.0138], ["N", 0.3356, 0.0001, 0.0141], ["N", 0.1706, 0.1664, 0.0145], ["N", 0.3326, 0.4971, 0.013], ["N", 0.5003, 0.8317, 0.0132], ["N", 0.5007, 0.3314, 0.0153], ["N", 0.6659, 0.6625, 0.0127], ["N", 0.8329, 0.0034, 0.0124], ["N", 0.668, 0.168, 0.0131], ["N", 0.8344, 0.5009, 0.0121], ["N", 0.001, 0.8345, 0.0134], ["N", 0.0002, 0.3342, 0.0126], ["Ga", 0.1675, 0.6666, 0.0542], ["Ga", 0.3339, 0.0003, 0.0545], ["Ga", 0.1677, 0.1669, 0.0548], ["Ga", 0.3337, 0.4997, 0.0538], ["Ga", 0.4997, 0.8329, 0.0539], ["Ga", 0.5003, 0.3334, 0.0548], ["Ga", 0.6664, 0.6654, 0.0537], ["Ga", 0.8329, 0.001, 0.0536], ["Ga", 0.667, 0.1672, 0.0538], ["Ga", 0.833, 0.5, 0.0535], ["Ga", 0.9999, 0.8333, 0.0541], ["Ga", 0.9994, 0.3332, 0.0537], ["N", 0.0, 0.5, 0.0676], ["N", 0.1667, 0.8333, 0.0676], ["N", 0.0, 0.0, 0.0676], ["N", 0.1667, 0.3333, 0.0676], ["N", 0.3333, 0.6667, 0.0676], ["N", 0.3333, 0.1667, 0.0676], ["N", 0.5, 0.5, 0.0676], ["N", 0.6667, 0.8333, 0.0676], ["N", 0.5, 0.0, 0.0676], ["N", 0.6667, 0.3333, 0.0676], ["N", 0.8333, 0.6667, 0.0676], ["N", 0.8333, 0.1667, 0.0676], ["Ga", 0.0, 0.5, 0.1085], ["Ga", 0.1667, 0.8333, 0.1085], ["Ga", 0.0, 0.0, 0.1085], ["Ga", 0.1667, 0.3333, 0.1085], ["Ga", 0.3333, 0.6667, 0.1085], ["Ga", 0.3333, 0.1667, 0.1085], ["Ga", 0.5, 0.5, 0.1085], ["Ga", 0.6667, 0.8333, 0.1085], ["Ga", 0.5, 0.0, 0.1085], ["Ga", 0.6667, 0.3333, 0.1085], ["Ga", 0.8333, 0.6667, 0.1085], ["Ga", 0.8333, 0.1667, 0.1085], ["N", 0.1667, 0.6667, 0.1219], ["N", 0.3333, 1.0, 0.1219], ["N", 0.1667, 0.1667, 0.1219], ["N", 0.3333, 0.5, 0.1219], ["N", 0.5, 0.8333, 0.1219], ["N", 0.5, 0.3333, 0.1219], ["N", 0.6667, 0.6667, 0.1219], ["N", 0.8333, 1.0, 0.1219], ["N", 0.6667, 0.1667, 0.1219], ["N", 0.8333, 0.5, 0.1219], ["N", 0.0, 0.8333, 0.1219], ["N", 1.0, 0.3333, 0.1219], ["Ga", 0.1667, 0.6667, 0.1628], ["Ga", 0.3333, 1.0, 0.1628], ["Ga", 0.1667, 0.1667, 0.1628], ["Ga", 0.3333, 0.5, 0.1628], ["Ga", 0.5, 0.8333, 0.1628], ["Ga", 0.5, 0.3333, 0.1628], ["Ga", 0.6667, 0.6667, 0.1628], ["Ga", 0.8333, 1.0, 0.1628], ["Ga", 0.6667, 0.1667, 0.1628], ["Ga", 0.8333, 0.5, 0.1628], ["Ga", 0.0, 0.8333, 0.1628], ["Ga", 1.0, 0.3333, 0.1628], ["N", 0.0, 0.5, 0.1762], ["N", 0.1667, 0.8333, 0.1762], ["N", 0.0, 0.0, 0.1762], ["N", 0.1667, 0.3333, 0.1762], ["N", 0.3333, 0.6667, 0.1762], ["N", 0.3333, 0.1667, 0.1762], ["N", 0.5, 0.5, 0.1762], ["N", 0.6667, 0.8333, 0.1762], ["N", 0.5, 0.0, 0.1762], ["N", 0.6667, 0.3333, 0.1762], ["N", 0.8333, 0.6667, 0.1762], ["N", 0.8333, 0.1667, 0.1762], ["Ga", 0.0, 0.5, 0.2171], ["Ga", 0.1667, 0.8333, 0.2171], ["Ga", 0.0, 0.0, 0.2171], ["Ga", 0.1667, 0.3333, 0.2171], ["Ga", 0.3333, 0.6667, 0.2171], ["Ga", 0.3333, 0.1667, 0.2171], ["Ga", 0.5, 0.5, 0.2171], ["Ga", 0.6667, 0.8333, 0.2171], ["Ga", 0.5, 0.0, 0.2171], ["Ga", 0.6667, 0.3333, 0.2171], ["Ga", 0.8333, 0.6667, 0.2171], ["Ga", 0.8333, 0.1667, 0.2171], ["N", 0.1667, 0.6667, 0.2305], ["N", 0.3333, 1.0, 0.2305], ["N", 0.1667, 0.1667, 0.2305], ["N", 0.3333, 0.5, 0.2305], ["N", 0.5, 0.8333, 0.2305], ["N", 0.5, 0.3333, 0.2305], ["N", 0.6667, 0.6667, 0.2305], ["N", 0.8333, 1.0, 0.2305], ["N", 0.6667, 0.1667, 0.2305], ["N", 0.8333, 0.5, 0.2305], ["N", 0.0, 0.8333, 0.2305], ["N", 1.0, 0.3333, 0.2305], ["H", 0.3333, 1.0, 0.2518], ["H", 0.1667, 0.1667, 0.2518], ["H", 0.3333, 0.5, 0.2518], ["H", 0.5, 0.8333, 0.2518], ["H", 0.6667, 0.6667, 0.2518], ["H", 0.6667, 0.1667, 0.2518], ["H", 0.8333, 0.5, 0.2518], ["H", 0.0, 0.8333, 0.2518], ["H", 1.0, 0.3333, 0.2518], ["O", 0.4442, 0.0387, 0.7521], ["O", 0.7216, 0.1804, 0.9131], ["O", 0.1253, 0.973, 0.6586], ["B", 0.1707, 0.8795, 0.649], ["B", 0.0031, 0.9733, 0.6485], ["O", 0.8549, 0.1702, 0.8733], ["Ga", 0.0339, 0.9527, 0.8387], ["O", 0.0723, 0.3274, 0.674], ["O", 0.0943, 0.931, 0.7163], ["Ga", 0.7981, 0.9791, 0.8058], ["O", 0.1568, 0.7101, 0.7519], ["O", 0.0186, 0.4787, 0.6245], ["O", 0.8445, 0.6298, 0.7305], ["O", 0.8855, 0.7428, 0.6719], ["O", 0.3284, 0.4556, 0.8441], ["O", 0.9712, 0.0535, 0.7868], ["O", 0.1822, 0.9624, 0.9189], ["B", 0.5896, 0.9494, 0.6925], ["B", 0.1869, 0.024, 0.8944], ["Ga", 0.3323, 0.8065, 0.8963], ["Ga", 0.5401, 0.0317, 0.7822], ["Ga", 0.7911, 0.3976, 0.7739], ["O", 0.1526, 0.2186, 0.7535], ["O", 0.9483, 0.645, 0.853], ["O", 0.1466, 0.1407, 0.8322], ["O", 0.4331, 0.6991, 0.8318], ["B", 0.6072, 0.4595, 0.6372], ["O", 0.9236, 0.6822, 0.9152], ["Ga", 0.6901, 0.8209, 0.7488], ["B", 0.064, 0.1495, 0.9485], ["Ga", 0.0392, 0.3186, 0.7572], ["Ga", 0.5728, 0.9749, 0.931], ["O", 0.6503, 0.805, 0.963], ["Ga", 0.2178, 0.0763, 0.6954], ["O", 0.9794, 0.4646, 0.7609], ["Ga", 0.3313, 0.004, 0.9424], ["Ga", 0.1182, 0.4375, 0.9437], ["O", 0.485, 0.0328, 0.6248], ["O", 0.6329, 0.6357, 0.7417], ["Ga", 0.7841, 0.0096, 0.65], ["Ga", 0.0273, 0.9984, 0.7525], ["O", 0.8789, 0.6901, 0.9611], ["O", 0.433, 0.9849, 0.9111], ["Ga", 0.1813, 0.817, 0.7844], ["Ga", 0.0565, 0.6896, 0.9424], ["B", 0.2935, 0.5189, 0.7246], ["O", 0.0825, 0.927, 0.8749], ["Ga", 0.4651, 0.1668, 0.6407], ["O", 0.6888, 0.0448, 0.6762], ["O", 0.1921, 0.8388, 0.9631], ["O", 0.9595, 0.3279, 0.9213], ["O", 0.2587, 0.5178, 0.9183], ["B", 0.4904, 0.3164, 0.9603], ["O", 0.5212, 0.4945, 0.6241], ["O", 0.5985, 0.8396, 0.7062], ["B", 0.4462, 0.5858, 0.8349], ["Ga", 0.0058, 0.2254, 0.8951], ["O", 0.8289, 0.6526, 0.6254], ["O", 0.6696, 0.9846, 0.7555], ["O", 0.3167, 0.6195, 0.962], ["Ga", 0.0199, 0.3333, 0.6388], ["Ga", 0.3061, 0.7558, 0.8286], ["O", 0.6828, 0.4663, 0.7626], ["O", 0.1631, 0.971, 0.7704], ["O", 0.3754, 0.6395, 0.7111], ["O", 0.284, 0.1539, 0.8875], ["O", 0.8654, 0.8979, 0.7328], ["O", 0.1366, 0.1989, 0.7048], ["O", 0.7148, 0.946, 0.9225], ["B", 0.9547, 0.6952, 0.827], ["B", 0.2496, 0.2581, 0.6348], ["O", 0.4355, 0.7559, 0.92], ["O", 0.9738, 0.9642, 0.6212], ["O", 0.15, 0.6965, 0.909], ["O", 0.1732, 0.4996, 0.739], ["O", 0.8436, 0.8858, 0.8339], ["B", 0.1991, 0.4232, 0.8562], ["O", 0.0199, 0.0328, 0.9637], ["O", 0.0296, 0.5256, 0.9611], ["B", 0.8493, 0.715, 0.934], ["O", 0.4575, 0.9313, 0.6936], ["O", 0.8614, 0.1664, 0.6258], ["O", 0.6144, 0.338, 0.6276], ["O", 0.4861, 0.9954, 0.9623], ["O", 0.2466, 0.2575, 0.6633], ["O", 0.698, 0.8077, 0.7879], ["O", 0.6194, 0.3298, 0.9622], ["B", 0.2428, 0.2674, 0.7287], ["O", 0.7725, 0.7701, 0.9253], ["O", 0.0548, 0.1415, 0.9206], ["Ga", 0.3432, 0.1161, 0.7592], ["B", 0.4869, 0.7182, 0.6946], ["Ga", 0.6976, 0.2166, 0.8287], ["B", 0.748, 0.186, 0.8833], ["B", 0.7142, 0.842, 0.9377], ["O", 0.3206, 0.4136, 0.7243], ["O", 0.1449, 0.6456, 0.8066], ["O", 0.2664, 0.8058, 0.8619], ["O", 0.5507, 0.2012, 0.8052], ["O", 0.5629, 0.5792, 0.8309], ["O", 0.4935, 0.6992, 0.6668], ["O", 0.4636, 0.4232, 0.9633], ["O", 0.1725, 0.3058, 0.6211], ["Ga", 0.9127, 0.7854, 0.7094], ["B", 0.8292, 0.235, 0.933], ["O", 0.7187, 0.2109, 0.7633], ["O", 0.1004, 0.3452, 0.7945], ["O", 0.3242, 0.1977, 0.7264], ["O", 0.364, 0.8924, 0.8003], ["O", 0.933, 0.0097, 0.6667], ["Ga", 0.2954, 0.255, 0.8575], ["B", 0.3463, 0.6334, 0.9335], ["O", 0.3528, 0.2257, 0.7909], ["O", 0.4451, 0.2783, 0.8379], ["O", 0.8923, 0.1774, 0.74], ["O", 0.3685, 0.1754, 0.9617], ["O", 0.8079, 0.1928, 0.9597], ["B", 0.8016, 0.6433, 0.6536], ["B", 0.3707, 0.9594, 0.6792], ["Ga", 0.7248, 0.7027, 0.8152], ["O", 0.6778, 0.5228, 0.6612], ["O", 0.1647, 0.3137, 0.8739], ["B", 0.7642, 0.1275, 0.7517], ["O", 0.3958, 0.6795, 0.6228], ["O", 0.3216, 0.1984, 0.6226], ["O", 0.8434, 0.6358, 0.809], ["O", 0.1193, 0.2859, 0.9623], ["B", 0.4489, 0.2372, 0.8121], ["O", 0.25, 0.8555, 0.6683], ["B", 0.7199, 0.5792, 0.7448], ["Ga", 0.1559, 0.2051, 0.7962], ["Ga", 0.0521, 0.7416, 0.8829], ["O", 0.1488, 0.8284, 0.6236], ["B", 0.146, 0.2667, 0.6803], ["O", 0.664, 0.2045, 0.8656], ["B", 0.1032, 0.5749, 0.7506], ["Ga", 0.0425, 0.4589, 0.8149], ["O", 0.6838, 0.0557, 0.8112], ["O", 0.6439, 0.8452, 0.6285], ["B", 0.5077, 0.7396, 0.6393], ["O", 0.8481, 0.3711, 0.8107], ["O", 0.0694, 0.8278, 0.8186], ["O", 0.3927, 0.0982, 0.6765], ["O", 0.1149, 0.4724, 0.8498]]}, "definitions": "The barrier for holes is the channel's valence edge less the insulator's, and that for electrons is the insulator's conduction edge less the channel's. By our own rule, the glass's valence edge passes over one filled level for every 20 anions, which in oxides usually puts it 0.2 to 0.7 eV under the highest, and with nitrogen can put it further. Its conduction edge passes over up to as many empty levels that are spread over fewer than ten atoms.", "run_times": ["r²SCAN and HSE06 on the channel's crystal (4 atoms): 11 s on 16 vCPUs (Intel Xeon).", "melt, quench and vibrations of the glass with PET-MAD, 6 runs (125 atoms): 2,624 to 2,868 s each on 4 vCPUs (AMD EPYC).", "r²SCAN relaxation of the glass in the DFT code, 6 runs (125 atoms): 252 to 735 s each on 16 vCPUs (AMD EPYC).", "levels of the glass in the DFT code, once with HSE06 and twice with dielectric-dependent PBE0, 6 runs (125 atoms): 274 to 539 s each on 16 vCPUs (AMD EPYC, Intel Xeon).", "melt and quench of the insulator on the channel with PET-MAD, 10 runs (312 atoms): 1,412 to 2,368 s each on 16 vCPUs (AMD EPYC).", "r²SCAN relaxation of the stack in the DFT code, 10 runs (402 atoms): 424 to 1,030 s each on 16 vCPUs (Intel Xeon)."]}